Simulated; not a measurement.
{"formula": "PrZn3P3", "space_group": "P6_3/mmc", "property": "relaxed structure and formation energy", "method": {"name": "r²SCAN", "program": "our DFT code", "known_error": "On compounds of trivalent lanthanides with 4f in the core in our tests, it missed measured volumes by 1.5% and five formation enthalpies by 0.1 eV per atom on average. Its competing phases and elements may have used any of our builds. Put on one zero, their energies agreed within 0.13 meV per atom in nine of ten, but about one magnetic run in fifty ended in another state."}, "notes": ["The hull is built from a list of measured and predicted phases of these elements, in the same method. Most of those were relaxed by a learned potential and then loosely by DFT, which in a few left the potential's cell as it was.", "A label such as Zn1 counts that element's sites, in the structure's order.", "The formation energy is relative to double hcp Pr, hcp Zn and black P (measured enthalpies usually start from red P or else from white P, which lies higher).", "Pr is calculated as trivalent, with its 4f electrons held in the core, so their moment and levels are left out. Its PAW file is pslibrary's, regenerated with an added f projector that was set by agreement with VASP.", "Holding 4f in the core leaves false steps in formation energy from one lanthanide to the next. The energy above the hull mostly cancels these steps. A frozen 4f shell overstates the lanthanides' contraction. In our r²SCAN tests against measured cells, insulators' volumes were typically 2% too large with Pr or Nd and 1 to 2% too small with Dy to Tm, against 0.5% too large with Y, La or Lu."], "caution": "Some of these results are doubtful; see the notes after them.", "values": {"formation_energy_eV_per_atom": -0.721, "energy_above_hull_meV_per_atom": 0, "band_gap_eV": 0.14, "gap_is_direct": false, "least_direct_gap_eV": 1.19, "density_g_per_cm3": 5.04, "volume_Å3_per_atom": 20.22, "magnetic_order_without_4f_moments": "none", "dimensions_of_bonding": 3, "is_polar": false, "nearest_neighbours_Å": {"Zn–P": 2.33, "Pr–P": 2.94}, "neighbours": {"Pr": "6 P at 2.94 Å [PrP₆ octahedron, angles 86 to 94°]", "Zn1": "3 P at 2.33 Å [ZnP₃ trigonal plane]", "Zn2": "4 P (1 at 2.40 and 3 at 2.47 Å) [ZnP₄ tetrahedron]", "P1": "5 Zn (3 at 2.33 and 2 at 2.40 Å)", "P2": "3 Zn at 2.47 Å and 3 Pr at 2.94 Å"}, "shortest_distances_of_other_pairs_Å": {"Zn–Zn": 3.34, "Pr–Zn": 3.51}, "lowest_mixture_of_other_formulas": [{"formula": "Zn3P2", "space_group": "P4_2/nmc", "share_of_atoms": 0.714, "formation_energy_eV_per_atom": -0.277, "structure_is_from": "the Materials Project"}, {"formula": "PrP", "space_group": "Fm-3m", "share_of_atoms": 0.286, "formation_energy_eV_per_atom": -1.764, "structure_is_from": "the Materials Project"}], "energy_above_that_mixture_meV_per_atom": -19}, "measured": ["Measured at an unlisted temperature: a = 4.038 Å and c = 19.942 Å (Nientiedt and Jeitschko, Journal of Solid State Chemistry 146, 478, 1999; COD 1521672). The relaxed volume is 0.5% larger. In the measured cell, the relaxed fractional coordinates put every atom within 0.05 Å of its measured place.", "Measured: volume 20.11 Å³/atom (diffraction)."], "structure": {"cell": {"a": 4.032, "c": 20.11}, "sites": [["Pr", "2a", 0, 0, 0], ["Zn", "2c", "1/3", "2/3", 0.25], ["Zn", "4f", "1/3", "2/3", 0.6308], ["P", "2d", "1/3", "2/3", 0.75], ["P", "4f", "1/3", "2/3", 0.0895]], "relaxed_in": "r²SCAN", "before_relaxation": {"source": "a measured one from the Crystallography Open Database", "space_group": "P6_3/mmc", "cell": {"a": 4.038, "c": 19.942}, "sites": [["Pr", "2a", 0, 0, 0], ["Zn", "2c", "1/3", "2/3", 0.25], ["Zn", "4f", "1/3", "2/3", 0.6312], ["P", "2d", "1/3", "2/3", 0.75], ["P", "4f", "1/3", "2/3", 0.087]]}}, "notes_on_the_results": {"notes": ["A learned potential took the relaxation's first steps, and DFT finished it. Its relaxation looked for no distortion of lower symmetry, except any that an order of spins or orbitals brings. A separate calculation of its harmonic phonons, in the same method, gave an imaginary mode. That may mean that the crystal would distort at 0 K. These values are for the structure as given.", "With a gap as narrow as this crystal's, r²SCAN can put the wrong valley lowest, as it does in Ge.", "Through its 6 P, Pr shares edges with 6 Pr and 6 Zn, and corners with 6 Zn. Through its 3 P, Zn1 shares corners with 12 Zn (Zn–P–Zn 90 to 120°). Through its 4 P, Zn2 shares edges with 3 Pr, and corners with 3 Pr and 10 Zn (Zn–P–Zn 90 to 180°).", "Another structure of this formula, one built by analogy with a form of PrZn₃As₃, in space group Ama2, is level with the crystal, and has nearly the same volume.", "The relaxed crystal is itself among the listed phases, one from the Materials Project, and the Materials Project or the COD lists a sample in its space group.", "No moments survive from a start with parallel spins.", "The band gap is indirect, from Γ to M. The least direct gap lies at Γ.", "In r²SCAN, a gap as narrow as this crystal's is often half the real one, or less."]}, "run_times": {"relaxation_and_ground_state": ["Our DFT code, r²SCAN single point, 5 runs (14 atoms): from 9 s (72 k-points, light settings) to 18 s (200 k-points) on 4 vCPUs (AMD EPYC), summing to 63 s.", "Our DFT code, r²SCAN relaxation (14 atoms, 98 k-points, 5 steps): 15 s on 4 vCPUs (AMD EPYC).", "Our DFT code, r²SCAN single point with band energies (14 atoms, 128 k-points, bands at 67 k-points): 5 s on 16 vCPUs (AMD EPYC).", "Our DFT code, r²SCAN single point with band energies (14 atoms, 128 k-points, bands at 18 k-points): 13 s on 4 vCPUs (AMD EPYC).", "Together these used 7.4 vCPU-minutes."]}}